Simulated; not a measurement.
{"formula": "C15H13Cl3N4O3S", "space_group": "P-1", "property": "electric field gradients and quadrupole couplings", "method": {"name": "r²SCAN+rVV10", "program": "dft", "known_error": "In our tests on 74 crystals, 83 quadrupole couplings of various elements lay typically 10% from the measured ones, and within 25% four times in five, though small ones can be far off."}, "notes": ["The gradients are for atoms at rest. Vzz is the tensor's principal value of largest size. A coupling is the size of eQVzz/h, for the isotope's tabulated quadrupole moment Q (Stone, IAEA, INDC(NDS)-0833, 2021). A site's number counts its element's sites in the structure's order.", "Our tests had no ²H, and no ¹⁴N in a molecule. Where water or a CH₃, NH₃ or NH₄ group turns, a measured coupling is an average, and can be far smaller.", "The remaining notes are on the crystal's structure and ground state.", "In a crystal of molecules, the gap in r²SCAN+rVV10 was typically 35 to 45% narrower than by G₀W₀ in our tests."], "caution": "Some of these results are doubtful; see the notes after them.", "structure": {"cell": {"a": 7.733, "b": 10.055, "c": 12.46, "alpha": 107.96, "beta": 104.45, "gamma": 90.54}, "sites": [["C", "2i", 0.0096, 0.2799, 0.0015], ["C", "2i", 0.046, 0.712, 0.579], ["C", "2i", 0.0457, 0.9891, 0.8042], ["C", "2i", 0.0755, 0.446, 0.3439], ["C", "2i", 0.0975, 0.5342, 0.7143], ["C", "2i", 0.1026, 0.3577, 0.4115], ["C", "2i", 0.1076, 0.9816, 0.2687], ["C", "2i", 0.1203, 0.1505, 0.142], ["C", "2i", 0.2185, 0.6952, 0.6363], ["C", "2i", 0.2438, 0.6067, 0.704], ["C", "2i", 0.2549, 0.3677, 0.9357], ["C", "2i", 0.2648, 0.0491, 0.2708], ["C", "2i", 0.282, 0.4232, 0.8402], ["C", "2i", 0.3588, 0.0132, 0.8848], ["C", "2i", 0.3762, 0.3204, 0.7611], ["H", "2i", -0.0134, 0.3752, 0.8774], ["H", "2i", 0.1026, 0.9125, 0.3195], ["H", "2i", 0.2374, 0.344, 0.4556], ["H", "2i", 0.2668, 0.2662, 0.0805], ["H", "2i", 0.333, 0.751, 0.629], ["H", "2i", 0.3013, 0.2172, 0.7242], ["H", "2i", 0.3446, 0.0392, 0.9735], ["H", "2i", 0.3792, 0.5961, 0.7492], ["H", "2i", 0.3631, 0.5239, 0.8857], ["H", "2i", 0.3734, 0.9014, 0.8516], ["H", "2i", 0.3873, 0.3578, 0.6895], ["H", "2i", 0.4716, 0.0759, 0.882], ["H", "2i", 0.5106, 0.3118, 0.8112], ["O", "2i", 0.1087, 0.4448, 0.7769], ["O", "2i", 0.2036, 0.0486, 0.8103], ["O", "2i", 0.3842, 0.3428, 0.0044], ["N", "2i", 0.0402, 0.9062, 0.8682], ["N", "2i", 0.0805, 0.3464, 0.9367], ["N", "2i", 0.1374, 0.2361, 0.0761], ["N", "2i", 0.2774, 0.1339, 0.2096], ["S", "2i", 0.2107, 0.7351, 0.0215], ["Cl", "2i", -0.0145, 0.1767, 0.5052], ["Cl", "2i", 0.2583, 0.5334, 0.3297], ["Cl", "2i", 0.463, 0.0236, 0.361]], "relaxed_in": "r²SCAN+rVV10", "starting_structure": "a measured one from the Crystallography Open Database"}, "values": {"sites": {"C1": {"Vzz_1e21_V_per_m2": -2.38, "asymmetry": 0.72}, "C2": {"Vzz_1e21_V_per_m2": -3.16, "asymmetry": 0.99}, "C3": {"Vzz_1e21_V_per_m2": -2.92, "asymmetry": 0.59}, "C4": {"Vzz_1e21_V_per_m2": 3.23, "asymmetry": 0.76}, "C5": {"Vzz_1e21_V_per_m2": -2.99, "asymmetry": 0.45}, "C6": {"Vzz_1e21_V_per_m2": 2.01, "asymmetry": 0.19}, "C7": {"Vzz_1e21_V_per_m2": 1.05, "asymmetry": 0.37}, "C8": {"Vzz_1e21_V_per_m2": 1.65, "asymmetry": 0.91}, "C9": {"Vzz_1e21_V_per_m2": 2.59, "asymmetry": 0.23}, "C10": {"Vzz_1e21_V_per_m2": 1.95, "asymmetry": 0.34}, "C11": {"Vzz_1e21_V_per_m2": 3.72, "asymmetry": 0.7}, "C12": {"Vzz_1e21_V_per_m2": -3.06, "asymmetry": 0.13}, "C13": {"Vzz_1e21_V_per_m2": 4.35, "asymmetry": 0.38}, "C14": {"Vzz_1e21_V_per_m2": 5.23, "asymmetry": 0.06}, "C15": {"Vzz_1e21_V_per_m2": 1.36, "asymmetry": 0.31}, "H1": {"Vzz_1e21_V_per_m2": 3.39, "asymmetry": 0.16, "isotope": "2H", "quadrupole_coupling_size_MHz": 0.234, "highest_NQR_line_MHz": 0.185}, "H2": {"Vzz_1e21_V_per_m2": 2.93, "asymmetry": 0.08, "isotope": "2H", "quadrupole_coupling_size_MHz": 0.202, "highest_NQR_line_MHz": 0.156}, "H3": {"Vzz_1e21_V_per_m2": 2.9, "asymmetry": 0.07, "isotope": "2H", "quadrupole_coupling_size_MHz": 0.2, "highest_NQR_line_MHz": 0.154}, "H4": {"Vzz_1e21_V_per_m2": 2.85, "asymmetry": 0.2, "isotope": "2H", "quadrupole_coupling_size_MHz": 0.197, "highest_NQR_line_MHz": 0.158}, "H5": {"Vzz_1e21_V_per_m2": 2.85, "asymmetry": 0.07, "isotope": "2H", "quadrupole_coupling_size_MHz": 0.197, "highest_NQR_line_MHz": 0.151}, "H6": {"Vzz_1e21_V_per_m2": 2.78, "asymmetry": 0.04, "isotope": "2H", "quadrupole_coupling_size_MHz": 0.192, "highest_NQR_line_MHz": 0.146}, "H7": {"Vzz_1e21_V_per_m2": 2.76, "asymmetry": 0.12, "isotope": "2H", "quadrupole_coupling_size_MHz": 0.191, "highest_NQR_line_MHz": 0.149}, "H8": {"Vzz_1e21_V_per_m2": 2.89, "asymmetry": 0.09, "isotope": "2H", "quadrupole_coupling_size_MHz": 0.2, "highest_NQR_line_MHz": 0.154}, "H9": {"Vzz_1e21_V_per_m2": 2.5, "asymmetry": 0.06, "isotope": "2H", "quadrupole_coupling_size_MHz": 0.173, "highest_NQR_line_MHz": 0.132}, "H10": {"Vzz_1e21_V_per_m2": 2.74, "asymmetry": 0.11, "isotope": "2H", "quadrupole_coupling_size_MHz": 0.189, "highest_NQR_line_MHz": 0.147}, "H11": {"Vzz_1e21_V_per_m2": 2.83, "asymmetry": 0.04, "isotope": "2H", "quadrupole_coupling_size_MHz": 0.196, "highest_NQR_line_MHz": 0.149}, "H12": {"Vzz_1e21_V_per_m2": 2.79, "asymmetry": 0.1, "isotope": "2H", "quadrupole_coupling_size_MHz": 0.192, "highest_NQR_line_MHz": 0.149}, "H13": {"Vzz_1e21_V_per_m2": 2.72, "asymmetry": 0.03, "isotope": "2H", "quadrupole_coupling_size_MHz": 0.188, "highest_NQR_line_MHz": 0.142}, "O1": {"Vzz_1e21_V_per_m2": 17.6, "asymmetry": 0.7, "isotope": "17O", "quadrupole_coupling_size_MHz": 10.9, "highest_NQR_line_MHz": 3.04}, "O2": {"Vzz_1e21_V_per_m2": 16.3, "asymmetry": 0.49, "isotope": "17O", "quadrupole_coupling_size_MHz": 10.1, "highest_NQR_line_MHz": 2.91}, "O3": {"Vzz_1e21_V_per_m2": -14.4, "asymmetry": 0.22, "isotope": "17O", "quadrupole_coupling_size_MHz": 8.91, "highest_NQR_line_MHz": 2.65}, "N1": {"Vzz_1e21_V_per_m2": -8.52, "asymmetry": 0.19, "isotope": "14N", "quadrupole_coupling_size_MHz": 4.21, "highest_NQR_line_MHz": 3.36}, "N2": {"Vzz_1e21_V_per_m2": -6.49, "asymmetry": 0.49, "isotope": "14N", "quadrupole_coupling_size_MHz": 3.21, "highest_NQR_line_MHz": 2.8}, "N3": {"Vzz_1e21_V_per_m2": -6.14, "asymmetry": 0.62, "isotope": "14N", "quadrupole_coupling_size_MHz": 3.04, "highest_NQR_line_MHz": 2.75}, "N4": {"Vzz_1e21_V_per_m2": -7.62, "asymmetry": 0.3, "isotope": "14N", "quadrupole_coupling_size_MHz": 3.76, "highest_NQR_line_MHz": 3.1}, "S": {"Vzz_1e21_V_per_m2": -21.8, "asymmetry": 0.76, "isotope": "33S", "quadrupole_coupling_size_MHz": 36.5, "highest_NQR_line_MHz": 19.9}, "Cl1": {"Vzz_1e21_V_per_m2": 35.5, "asymmetry": 0.09, "Vzz_axis": "towards a neighbouring C", "isotope": "35Cl", "quadrupole_coupling_size_MHz": 70.1, "highest_NQR_line_MHz": 35.1}, "Cl2": {"Vzz_1e21_V_per_m2": 35.9, "asymmetry": 0.12, "Vzz_axis": "towards a neighbouring C", "isotope": "35Cl", "quadrupole_coupling_size_MHz": 70.8, "highest_NQR_line_MHz": 35.5}, "Cl3": {"Vzz_1e21_V_per_m2": 34.5, "asymmetry": 0.19, "Vzz_axis": "towards a neighbouring C", "isotope": "35Cl", "quadrupole_coupling_size_MHz": 68.1, "highest_NQR_line_MHz": 34.3}}}, "ground_state": {"method": "r²SCAN+rVV10", "program": "dft", "energy_above_hull_meV_per_atom": 308, "magnetic_order": "none"}, "notes_on_the_results": {"notes": ["By Löwdin's projections, Cl1's p orbital along the axis of Vzz holds 1.27 electrons, and the two across it 1.94 each on average; Cl2's p orbital along the axis of Vzz holds 1.27 electrons, and the two across it 1.94 each on average; Cl3's p orbital along the axis of Vzz holds 1.27 electrons, and the two across it 1.93 each on average. These counts move charge from anions to cations, so they compare only between sites with like neighbours, and to about 0.03 electron. In our tests such counts followed large changes of a gradient, but not always those of about 10%.", "Where the asymmetry is near 1, Vzz's sign and axis say little.", "The remaining notes are on the crystal's structure and ground state.", "Its volume ends 7% smaller than in the measured structure from which it began. The calculation leaves out thermal and zero-point expansion."]}, "run_times": {"this_property": ["r²SCAN+rVV10 single point with electric field gradients (78 atoms, 48 k-points): 46 s on 16 vCPUs (Intel Xeon).", "r²SCAN+rVV10 single point (78 atoms, 48 k-points): 95 s on 16 vCPUs (Intel Xeon).", "Together these used 38 vCPU-minutes."]}}